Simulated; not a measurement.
{"formula": "Tl3Np2PuSe6", "space_group": "C2/m", "property": "Bader charges", "method": {"name": "r²SCAN+rVV10, with Bader's analysis of the density", "program": "our DFT code", "known_error": "In our tests on over 100 crystals, our DFT code's and VASP's mean charges of an element differed by 0.01 e in the median, and by about 0.3 e at most, in perchlorates, where our DFT code's match a calculation with all the electrons."}, "notes": ["A Bader charge is not an oxidation state: in a salt it's usually smaller, and in an alloy it also counts how the atoms share the space.", "Our own script averages the atoms' charges, and gives any maximum of the density on a bond between two like atoms of a non-metal or metalloid to those atoms.", "The values leave out spin–orbit coupling.", "The remaining notes are on the crystal's structure and ground state.", "A partly filled 5f shell has several states in r²SCAN, and a calculation can end in one that is up to 0.1 eV per atom above the lowest, with another gap and another ranking of the magnetic orders.", "The ground state's moments on neptunium and plutonium are the spins alone, without the orbital moments that spin–orbit coupling brings. The real moments on neptunium and plutonium, and their order, may be quite different, or they may vanish.", "r²SCAN+rVV10 can choose the wrong magnetic order, or give one to a crystal that really has none."], "structure": {"cell": {"a": 7.349, "b": 12.831, "c": 8.024, "beta": 108}, "sites": [["Tl", "2a", 0, 0, 0], ["Tl", "4g", 0, 0.3339, 0], ["Np", "4h", 0, 0.1667, 0.5], ["Pu", "2d", 0, 0.5, 0.5], ["Se", "4i", 0.2373, 0, 0.7097], ["Se", "8j", 0.2363, 0.3336, 0.7098]], "relaxed_in": "r²SCAN+rVV10", "starting_structure": "a calculated one from the Alexandria database"}, "values": {"mean_charges_e": {"Tl": 0.56, "Np": 1.78, "Pu": 1.69, "Se": -1.15}, "mean_basin_volumes_Å3": {"Tl": 31.3, "Np": 22.2, "Pu": 21.8, "Se": 33.3}}, "ground_state": {"method": "r²SCAN+rVV10", "program": "our DFT code", "energy_above_hull_meV_per_atom": 0, "magnetic_order": "antiferromagnetic"}, "notes_on_the_results": {"notes": ["The remaining notes are on the crystal's structure and ground state.", "r²SCAN puts the filled 5f levels of neptunium and plutonium too high and the empty ones too low, so the real gap may be much wider than r²SCAN's. The ground state leaves out spin–orbit coupling, which may narrow or close its gap."]}, "run_times": {"this_property": ["Our DFT code, r²SCAN+rVV10 single point with Bader charges, with its SCF unconverged (24 atoms, 120 k-points, spin-polarised): 8.3 min on 16 vCPUs (Intel Xeon).", "Our DFT code, r²SCAN+rVV10 single point with Bader charges (24 atoms, 120 k-points, spin-polarised): 19 min on 32 vCPUs (Intel Xeon).", "Together these used 12 vCPU-hours."]}}